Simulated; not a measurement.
{"property": "core-level binding energies and their shifts (XPS)", "surface": "amorphous InGaZnO₄ with 6.9 OH per nm²", "species": "Hhfac (hexafluoroacetylacetone (enol)), adsorbed whole. 1 of its C is bonded to 1 O of the surface; 1 of its O is bonded to 1 Ga of the surface. It accepts 1 hydrogen bond. Within the adsorbate 1 O–H bond opened and 1 O–H bond formed. Within the slab 1 Ga–O bond opened.", "structure_from": "r²SCAN+rVV10 in our DFT code relaxed it, after a search with a learned potential. It's the lowest structure found in which the adsorbate stays whole, but the search also met a lower product of a reaction. In that functional it lies at -1.36 eV from the clean slab and the free adsorbate.", "series": ["Core levels after adsorption of Hhfac on hydroxylated amorphous oxides, changing the oxide"], "slab": "The slab was cut from a glass that the learned potential PET-MAD-S 1.6 quenched from the melt, and that r²SCAN+rVV10 relaxed to zero stress. Its lower part is held, and carries three split water molecules. That potential placed the water, and annealed the slab, and r²SCAN+rVV10 then chose among several forms. Here its cell has 57 O, 12 Zn, 12 In, 12 Ga, 16 H, 5 C and 6 F in all, on 1.16 nm², which makes 0.86 of the added species per nm². This is one patch of 1.2 nm² of one glass, whose sites differ from each other and from other patches'. The clean face is metastable, as a rearranged form of a slab of 105 atoms lies about 0.4 eV lower in r²SCAN+rVV10.", "definition": "A binding energy is the energy that takes one electron out of that atom's core shell, with the other electrons relaxed and the nuclei held, as in the main line of an X-ray photoelectron spectrum (XPS). It counts from the clean face's vacuum level, with the substrate's own lines held where they are on the clean face, as spectra are aligned in practice. A measured spectrum counts from the sample's Fermi level, and so lies several eV lower, so it's the distances between the lines here, the substrate's included, that compare with one. A shift is this line less the other, so that a positive one is a higher binding energy. Its initial-state part is the change in the depth of the shell's Kohn–Sham level without a hole, and its final-state part is the rest, which is negative where the hole is better screened. Satellites, multiplets and vibrations are left out.", "method": "Plane-wave PAW DFT in VASP 6.6.1, in r²SCAN, HSE06 and PBEsol, all on that one structure, with a cutoff of 450 eV, real-space projectors, Gaussian smearing of 0.05 eV, the Γ point, and the Coulomb kernel cut off across the vacuum. The PAW files are O, Zn, In_d, Ga_d, H, C and F. Each energy is the difference of two self-consistent total energies, with and without the hole (ΔSCF). The hole is spherical and has no spin, and the rest of the core is frozen. The runs have no spin. The electron leaves the slab. Our own classical correction turns the thin slab, with a hole in every cell, into a thick solid with one hole. It treats the hole as a charge in a layered dielectric (after Komsa and Pasquarello, Phys. Rev. Lett. 110, 095505, 2013), whose permittivity is the slab's own answer to a field in r²SCAN. With a hole the bands' fillings are held, with few or no empty bands, so VASP's warnings of too few bands and of their order are expected. The energy is minimised until a step gains under 3 meV, or for at most 16 steps (twice, if those still gain over 30), in PBEsol from the ground state's orbitals, and then in each other functional from the last one's. That aims at the state which grows out of the ground state, though where the hole pulls an empty level down, electrons can drift into it. Charges are Bader's, from critic2, and count the hole's own. They're only a rough guide to a shift, since a hole makes its atom's basin swell, and the border between two atoms of one element moves easily. So a species' gain of Bader electrons overstates what the hole draws from the slab, most of all where its atom is bonded to the surface. A bond here is a distance within about 0.4 Å of the sum of two covalent radii.", "scale": "The calculation gives only differences, so each functional is made to match one measured line of each element, which no shift depends on: O 1s at 539.9 eV in H2O gas (as given by Ozaki et al., 2016); C 1s at 290.84 eV in CH4 gas (as given by Wang and Chong, 2025); F 1s at 694.31 eV in HF gas (as given by Beach, 1985); Ga 2p3/2 at 1116.4 eV from the Fermi level in gallium (as given by the X-Ray Data Booklet), with HSE06 made to match r²SCAN on GaMe3 gas instead; In 3d5/2 at 443.9 eV from the Fermi level in indium (as given by the X-Ray Data Booklet), with HSE06 made to match r²SCAN on InMe3 gas instead; Zn 2p3/2 at 1021.8 eV from the Fermi level in zinc (as given by the X-Ray Data Booklet), with HSE06 made to match r²SCAN on ZnMe2 gas instead. ", "known_errors": "Our lab check was on OH, water and small molecules on oxides, half of them on TiO₂. r²SCAN missed 14 measured shifts between two lines of one element in one sample by 0.30 eV on average, or 11% of their mean size (HSE06 by 0.31 eV and PBEsol by 0.29 eV), and by 1.1 at most, and had the right sign in 14 of the 14 of 0.2 eV or more. It missed 4 distances between lines of unlike elements by 0.34 eV on average, or 0.16% (HSE06 by 0.26 eV and PBEsol by 0.53 eV), and by 0.5 at most. That met our own marks. It had no case like this one, with such a species on this sort of substrate, so these values' errors may be larger. The scale of Ga, In and Zn is set in a metallic crystal, and carries over to other materials less well. On such scales r²SCAN's binding energies of gases were off from measurements by -0.1 to +0.1 eV for Sn, -1.2 to -0.3 eV for Ti, -1.1 to -0.3 eV for Cr, +0.3 to +0.4 eV for Fe and +0.2 to +0.9 eV for Co (at most 0.3%), and no other element was tested. A distance between such a line and another element's has that error too, and shifts between like compounds should be surer. On the molecules by which we chose the PAW files, r²SCAN's shifts differed on average from those of all-electron PySCF, whose whole core relaxes, by 0.03 eV for O (2%; 8 molecules; 0.05 eV in the final-state part alone), 0.05 eV for C (1%; 10 molecules; 0.03 eV in the final-state part alone), 0.03 eV for F (3%; 8 molecules; 0.01 eV in the final-state part alone), 0.04 eV for Ga (2%; 4 molecules; 0.29 eV in the final-state part alone), 0.04 eV for In (2%; 3 molecules; 0.08 eV in the final-state part alone) and 0.14 eV for Zn (6%; 3 molecules; 0.29 eV in the final-state part alone). In tests on a few insulators and semiconductors, a line moved by 0.03 eV on average and 0.16 at most with the holes twice as far apart, at the same coverage (21 holes, in PBEsol); by 0.03 eV on average and 0.10 at most with a thicker slab (9 holes, in PBEsol); by 0.01 eV on average and 0.08 at most with a finer k-mesh (15 holes, in PBEsol); by 0.03 eV on average and 0.13 at most with a cutoff of 600 eV and exact projectors (9 holes, in r²SCAN). Between our thin slabs of one compound, the distance of the substrate's own lines from each other varies by up to about 0.4 eV (0.7 in SrTiO₃). No shift of a surface species from a free molecule was checked against measurements, and such a one also has the error of the face's vacuum level. The lines are for this coverage, and include the field of the species in the other cells. In three PBEsol tests outside metals, a quarter of the coverage moved a line by 0.14 to 0.37 eV, or 14 to 27% of the species' change to the vacuum level. A line also depends on its structure: bonds 0.02 Å shorter moved one molecule's Hf 4f by 0.22 eV.", "substrate": {"about": "Its own lines are of a hole on one atom near the clean slab's middle, which is only 5 Å under its outermost atoms, moved by their initial-state shifts to the mean of that element's atoms there.", "binding_energy_eV": {"In 3d5/2": {"r²SCAN": 448.97, "HSE06": 449.05, "PBEsol": 448.82}, "Ga 2p3/2": {"r²SCAN": 1121.72, "HSE06": 1121.84, "PBEsol": 1121.49}, "Zn 2p3/2": {"r²SCAN": 1025.85, "HSE06": 1025.97, "PBEsol": 1025.75}, "O 1s": {"r²SCAN": 534.55, "HSE06": 534.54, "PBEsol": 534.64}}, "standard_deviation_of_those_atoms'_levels_in_r²SCAN_eV": {"In": 0.35, "Ga": 0.36, "Zn": 0.21, "O": 0.43}, "electronic_permittivity_in_the_slab's_middle_in_r²SCAN": 4.0, "change_of_the_vacuum_level_from_the_clean_face's_in_r²SCAN_eV": 0.34}, "lines": [{"line": "O 1s", "atom": "O1", "which_is": "O in Hhfac, bonded to C, and to Ga of the surface", "atoms_like_it_with_itself": 1, "bond_lengths_ang": {"C": [1.33], "surface Ga": [1.9]}, "hydrogen_bonds": ["accepted from O, 1.81 Å from the H"], "height_over_the_clean_face's_outermost_heavy_atom_ang": 0.6, "binding_energy_eV": {"r²SCAN": 536.89, "HSE06": 536.91, "PBEsol": 536.89}, "shifts": [{"from": "the substrate's own line", "eV": {"r²SCAN": 2.35, "HSE06": 2.37, "PBEsol": 2.24}, "initial-state_part_in_r²SCAN_eV": 1.08, "final-state_part_in_r²SCAN_eV": 1.27}, {"from": "free Hhfac's O bonded to C", "eV": {"PBEsol": -2.06}, "initial-state_part_in_r²SCAN_eV": -1.04, "final-state_part_in_r²SCAN_eV": -0.97}], "in_r²SCAN": {"bader_charge_without_and_with_the_hole_e": [-1.25, -0.73], "species'_gain_of_bader_electrons_with_the_hole": 0.23, "correction_for_the_hole's_images_already_included_eV": 2.99}}, {"line": "C 1s", "atom": "C2", "which_is": "C in Hhfac, bonded to O and 2 C, and to O of the surface", "atoms_like_it_with_itself": 1, "bond_lengths_ang": {"O": [1.41], "C": [1.5, 1.54], "surface O": [1.42]}, "height_over_the_clean_face's_outermost_heavy_atom_ang": 1.0, "binding_energy_eV": {"r²SCAN": 293.52, "HSE06": 293.74, "PBEsol": 293.4}, "shifts": [{"from": "free Hhfac's C bonded to O and 2 C (the one at 294.33 eV in r²SCAN, 1.31, 1.36 and 1.52 Å from its heavy neighbours)", "eV": {"r²SCAN": -0.81, "HSE06": -0.74, "PBEsol": -0.86}, "initial-state_part_in_r²SCAN_eV": 0.05, "final-state_part_in_r²SCAN_eV": -0.86}], "in_r²SCAN": {"bader_charge_without_and_with_the_hole_e": [1.12, -0.03], "species'_gain_of_bader_electrons_with_the_hole": 0.62, "correction_for_the_hole's_images_already_included_eV": 3.03}}, {"line": "F 1s", "atom": "F3", "which_is": "F in Hhfac, bonded to C", "atoms_like_it_with_itself": 6, "bond_lengths_ang": {"C": [1.33]}, "height_over_the_clean_face's_outermost_heavy_atom_ang": 3.0, "binding_energy_eV": {"r²SCAN": 693.14, "HSE06": 693.21, "PBEsol": 693.05}, "shifts": [{"from": "free Hhfac's F bonded to C (the mean of 6 such atoms, at 694.49 eV in r²SCAN, which lie from 694.41 to 694.63)", "eV": {"r²SCAN": -1.35, "HSE06": -1.32, "PBEsol": -1.4}, "initial-state_part_in_r²SCAN_eV": -0.54, "final-state_part_in_r²SCAN_eV": -0.81}], "in_r²SCAN": {"bader_charge_without_and_with_the_hole_e": [-0.67, 0.07], "species'_gain_of_bader_electrons_with_the_hole": 0.17, "range_of_the_like_atoms'_initial-state_shifts_from_this_one_eV": [-0.1, 0.21], "correction_for_the_hole's_images_already_included_eV": 3.27}}, {"line": "O 1s", "atom": "O4", "which_is": "O in Hhfac, bonded to H and C", "atoms_like_it_with_itself": 1, "bond_lengths_ang": {"H": [0.98], "C": [1.41]}, "hydrogen_bonds": ["donated to O, 1.81 Å from the H"], "height_over_the_clean_face's_outermost_heavy_atom_ang": 1.3, "binding_energy_eV": {"r²SCAN": 537.87, "HSE06": 537.93, "PBEsol": 537.79}, "shifts": [{"from": "the substrate's own line", "eV": {"r²SCAN": 3.32, "HSE06": 3.4, "PBEsol": 3.14}, "initial-state_part_in_r²SCAN_eV": 1.48, "final-state_part_in_r²SCAN_eV": 1.84}, {"from": "free Hhfac's O bonded to H and C", "eV": {"r²SCAN": -2.57, "HSE06": -2.48, "PBEsol": -2.61}, "initial-state_part_in_r²SCAN_eV": -1.65, "final-state_part_in_r²SCAN_eV": -0.92}], "in_r²SCAN": {"bader_charge_without_and_with_the_hole_e": [-1.21, -0.74], "species'_gain_of_bader_electrons_with_the_hole": 0.22, "correction_for_the_hole's_images_already_included_eV": 3.05}}, {"line": "C 1s", "atom": "C5", "which_is": "C in Hhfac, bonded to O and 2 C", "atoms_like_it_with_itself": 1, "bond_lengths_ang": {"O": [1.33], "C": [1.33, 1.51]}, "height_over_the_clean_face's_outermost_heavy_atom_ang": 1.2, "binding_energy_eV": {"r²SCAN": 291.6, "HSE06": 291.8, "PBEsol": 291.5}, "shifts": [{"from": "free Hhfac's C bonded to O and 2 C (the one at 294.47 eV in r²SCAN, 1.23, 1.43 and 1.54 Å from its heavy neighbours)", "eV": {"r²SCAN": -2.87, "HSE06": -2.93, "PBEsol": -2.87}, "initial-state_part_in_r²SCAN_eV": -1.63, "final-state_part_in_r²SCAN_eV": -1.24}], "in_r²SCAN": {"bader_charge_without_and_with_the_hole_e": [0.56, -0.53], "species'_gain_of_bader_electrons_with_the_hole": 0.23, "correction_for_the_hole's_images_already_included_eV": 3.05}}, {"line": "C 1s", "atom": "C6", "which_is": "C in Hhfac, bonded to 3 F and C", "atoms_like_it_with_itself": 2, "bond_lengths_ang": {"F": [1.33, 1.33, 1.36], "C": [1.54]}, "height_over_the_clean_face's_outermost_heavy_atom_ang": 1.7, "binding_energy_eV": {"r²SCAN": 297.24, "HSE06": 297.54, "PBEsol": 297.0}, "shifts": [{"from": "free Hhfac's C bonded to 3 F and C (the one at 299.11 eV in r²SCAN, 1.34, 1.34, 1.34 and 1.52 Å from its heavy neighbours)", "eV": {"r²SCAN": -1.87, "HSE06": -1.82, "PBEsol": -1.89}, "initial-state_part_in_r²SCAN_eV": -0.85, "final-state_part_in_r²SCAN_eV": -1.02}], "in_r²SCAN": {"bader_charge_without_and_with_the_hole_e": [1.84, 0.91], "species'_gain_of_bader_electrons_with_the_hole": 0.18, "correction_for_the_hole's_images_already_included_eV": 3.14}}, {"line": "C 1s", "atom": "C7", "which_is": "C in Hhfac, bonded to H and 2 C", "atoms_like_it_with_itself": 1, "bond_lengths_ang": {"H": [1.08], "C": [1.33, 1.5]}, "height_over_the_clean_face's_outermost_heavy_atom_ang": 1.4, "binding_energy_eV": {"r²SCAN": 289.54, "HSE06": 289.67, "PBEsol": 289.52}, "shifts": [{"from": "free Hhfac's C bonded to H and 2 C", "eV": {"r²SCAN": -2.25, "HSE06": -2.16, "PBEsol": -2.29}, "initial-state_part_in_r²SCAN_eV": -0.99, "final-state_part_in_r²SCAN_eV": -1.26}], "in_r²SCAN": {"bader_charge_without_and_with_the_hole_e": [0.11, -1.19], "species'_gain_of_bader_electrons_with_the_hole": 0.2, "correction_for_the_hole's_images_already_included_eV": 3.06}}, {"line": "O 1s", "atom": "O8", "which_is": "surface O bonded to Zn and Ga, and to C of the species", "atoms_like_it_with_itself": 1, "bond_lengths_ang": {"Zn": [1.95], "Ga": [2.03], "species C": [1.42]}, "height_over_the_clean_face's_outermost_heavy_atom_ang": -0.4, "binding_energy_eV": {"r²SCAN": 536.62, "HSE06": 536.66, "PBEsol": 536.65}, "shifts": [{"from": "the substrate's own line", "eV": {"r²SCAN": 2.07, "HSE06": 2.12}, "initial-state_part_in_r²SCAN_eV": 1.18, "final-state_part_in_r²SCAN_eV": 0.89}], "in_r²SCAN": {"bader_charge_without_and_with_the_hole_e": [-1.21, -0.73], "correction_for_the_hole's_images_already_included_eV": 2.89}}, {"line": "Ga 2p3/2", "atom": "Ga9", "which_is": "surface Ga bonded to 3 O, and to O of the species", "atoms_like_it_with_itself": 1, "bond_lengths_ang": {"O": [1.83, 1.84, 1.87], "species O": [1.9]}, "height_over_the_clean_face's_outermost_heavy_atom_ang": -1.3, "binding_energy_eV": {"r²SCAN": 1122.58, "HSE06": 1122.74, "PBEsol": 1122.32}, "shifts": [{"from": "the substrate's own line", "eV": {"r²SCAN": 0.86, "HSE06": 0.9, "PBEsol": 0.83}, "initial-state_part_in_r²SCAN_eV": 0.49, "final-state_part_in_r²SCAN_eV": 0.37}], "in_r²SCAN": {"bader_charge_without_and_with_the_hole_e": [1.91, 2.3], "correction_for_the_hole's_images_already_included_eV": 2.76}}], "agreement_of_the_functionals": {"shifts_whose_sign_they_agree_on": 11, "shifts_whose_sign_they_disagree_on": 0, "their_mean_span": "0.11 eV, or 5% of the shifts' mean size"}, "clean_face's_top_atoms'_binding_energies_in_r²SCAN_eV": ["O bonded to H, Ga and In, 2.7 Å deep: 535.99", "O bonded to H, Ga and In, 0.3 Å deep: 537.20", "Ga bonded to 4 O, 2.0 Å deep: 1121.90", "Ga bonded to 4 O, 2.5 Å deep: 1122.23", "O bonded to H and Ga, 0.0 Å deep: 536.09", "O bonded to H and Ga, 0.4 Å deep: 536.46", "O bonded to H and 2 Zn, 1.8 Å deep: 536.45", "O bonded to H, In and Zn, 0.5 Å deep: 535.83", "Ga bonded to 5 O, 1.8 Å deep: 1122.26"], "structure": {"about": "In Å, with z along the outward normal. The atoms with lines are numbered, and the rest of the species and the slab's nearest atoms follow.", "cell_ang": [[10.829, 0.0, 0.0], [0.318, 10.751, 0.0], [0.0, 0.0, 25.0]], "atoms": ["O1 0.00 0.00 0.00", "C2 2.67 0.78 0.39", "F3 3.86 1.15 2.43", "O4 1.79 1.83 0.72", "C5 0.86 -0.84 0.57", "C6 3.99 1.14 1.10", "C7 2.13 -0.55 0.85", "O8 2.93 0.82 -1.00", "Ga9 -0.06 0.20 -1.89", "C 0.28 -2.20 0.87", "F 1.13 -3.03 1.48", "F -0.10 -2.81 -0.30", "F -0.83 -2.12 1.62", "F 4.95 0.22 0.80", "F 4.44 2.33 0.71", "H 2.78 -1.26 1.34", "H 0.89 1.46 0.61", "O -1.76 -0.38 -2.21", "O 0.44 1.92 -2.29", "O 1.31 -0.93 -2.50", "Zn 2.28 2.50 -1.75", "H 4.50 -1.34 -0.35", "Ga 3.22 -0.65 -2.37", "H -2.25 -0.27 -1.39", "H 1.73 4.18 0.04", "O 3.91 -1.79 -0.96", "H 4.73 1.33 -2.84", "O 4.21 0.65 -3.32", "O 2.24 4.22 -0.77", "Ga 0.66 -2.58 -3.11", "O -1.12 -3.05 -3.11", "H 6.38 2.80 -1.57", "O -0.57 -0.20 -4.88", "Ga -0.86 3.26 -2.50", "H 4.18 5.29 -0.57", "O 1.98 -3.81 -2.69", "O 5.89 2.69 -2.40", "Ga -0.70 1.62 -5.06", "O -1.78 2.54 -3.93", "O 2.95 3.62 -3.25"]}, "run_times": ["the ground state of a slab in VASP, in PBEsol and then r²SCAN and then HSE06, with its answer to a field (120 atoms): 2,379 s on 16 vCPUs (Intel Xeon).", "a core hole of a slab in VASP, in PBEsol and then r²SCAN and then HSE06, 9 runs (120 atoms): 863 to 2,119 s each on 16 vCPUs (AMD EPYC, Intel Xeon)."]}